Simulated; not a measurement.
{"formula": "Ba2Cu3", "space_group": "R-3m", "property": "optical response and colour of a metal", "method": {"name": "r²SCAN", "program": "dft", "known_error": "In our tests on 21 metals, its reflectance near 633 nm missed the measured one by 4 percentage points in the median, but by 19 to 28 in copper, TiN and AuAl₂, and in an earlier test by 38 in VN."}, "notes": ["The spectrum is that of independent particles, without local fields or spin–orbit coupling. The free electrons' damping isn't calculated, but taken as 0.1 eV. The transitions between bands are smeared by 0.1 eV, and their lifetimes, which would smooth peaks and dips, are left out.", "A reflectance is a flat surface's at normal incidence, and the colour is that of its mirror reflection in daylight. They and ε are means over polarisations. The film is free-standing and has that mean ε, and the sunlight is AM1.5G. The sphere is far smaller than the wavelength, and a value for a range is a mean over photon energy. The dip is the lowest clear local minimum from 390 to 750 nm, and its place is only rough.", "r²SCAN puts the filled d bands of Cu too high, so any transitions from them begin too low, in a true metal by some tenths of an eV.", "The lowest plasmon is taken as the first energy at which ε₁ rises through zero with an ε₂ under 2, or under 5 if that zero is sharp. The strongest peak of energy loss can lie far higher."], "values": {"unscreened_plasma_energy_of_free_electrons_eV": 3.41, "least_unscreened_plasma_energy_over_polarisations_eV": 3.34, "polarisation_of_plasmon_and_onset": "none, as they are those of the mean ε", "lowest_plasmon_eV": 6.94, "interband_onset_eV": null, "reflectance_percent": {"450 nm": 40, "550 nm": 40, "633 nm": 47, "650 nm": 48}, "permittivity_at_633_nm": {"ε1": -3.1, "ε2": 8.9}, "dip_in_reflectance": {"wavelength_nm": 520, "reflectance_percent": 37}, "interband_ε2": {"0.5 eV": 48, "0.75 eV": 40, "1 eV": 27, "1.25 eV": 18, "1.5 eV": 11, "2 eV": 8.4, "3 eV": 9.4, "5 eV": 3.0}, "plasmonic_quality_−ε1/ε2_at_633_nm": 0.35, "colour_CIELAB": {"L*": 70, "a*": 6, "b*": 2, "C*": 6}, "sunlight_absorbed_by_an_opaque_piece_percent": 45, "daylight_through_a_10_nm_film_percent": 48, "width_of_hyperbolic_range_eV": 0.0, "absorption_of_a_small_sphere_in_water_um2_per_um3": {"400 to 700 nm": 26, "700 to 1350 nm": 10}, "mean_interband_ε2_from_800_to_2500_nm": 28}, "structure": {"cell": {"a": 4.447, "c": 25.15}, "sites": [["Ba", "6c", 0, 0, 0.4146], ["Cu", "3a", 0, 0, 0], ["Cu", "6c", 0, 0, 0.1666]], "relaxed_in": "r²SCAN", "starting_structure": "a calculated one from the Alexandria database"}, "ground_state": {"method": "r²SCAN", "program": "dft", "energy_above_hull_meV_per_atom": 116, "magnetic_order": "none"}, "notes_on_the_results": {"notes": ["The free electrons' plasma energy is 3.41 eV (3.3 across c and 3.6 along c). The mean ε₁ first rises through zero at 2.34 eV, but with an ε₂ of 7.4 that is too damped to count as a plasmon. The lowest zero that is sharp, or has little loss, is the plasmon at 6.94 eV. By axis, the lowest plasmons are: 6.72 eV across c and 7.45 eV (a zero at 1.94 eV is too damped) along c.", "Up to 8 eV, the mean ε₂ of the transitions between bands has a local peak of 9.3 at 3.1 eV. It is already over 1 at 0.3 eV, the lowest energy that is looked at, so no onset is given. A clear window, in which it stays under 1 just above the plasmon, is looked for only where the plasmon lies under 5 eV.", "At 633 nm, by axis, ε is −4.7 + 11i across c and 0.12 + 5.7i along c. Depending on the polarisation, it reflects 54% across c and 32% along c, a contrast of 22 points.", "The absorption of a small sphere of it in water has no strong, clear peak between 0.5 and 5 eV, but rises to 122 μm² per μm³ by 5 eV. The sphere's plasmon needs ε₁ near −3.5 and a small ε₂.", "From 1.95 eV to 3.23 eV, ε₁ is negative for one polarisation and positive for another, and that is the widest of several such stretches. But to count as hyperbolic it has to be larger in size than ε₂ in both, and no such range is 0.05 eV wide. Within that stretch it comes nearest at 2.21 eV, where ε is −3.0 + 8.2i across c and 2.0 + 5.5i along c."]}, "run_times": {"this_property": ["r²SCAN single point with independent-particle optics (5 atoms, 400 k-points, 89 bands, k·p interpolation between the k-points): 45 s on 4 vCPUs (AMD EPYC)."]}}